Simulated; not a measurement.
{"formula": "SrLa2As2", "space_group": "P4/mbm", "property": "electric field gradients and quadrupole couplings", "method": {"name": "r²SCAN+rVV10", "program": "our DFT code", "known_error": "These runs use our DFT code's usual PAW data, as the ground state did."}, "notes": ["The gradients are for atoms at rest. Vzz is the tensor's principal value of largest size. A coupling is the size of eQVzz/h, for the isotope's tabulated quadrupole moment Q (Stone, IAEA, INDC(NDS)-0833, 2021).", "The gradients are those of the magnetic state, whose order, uneven filling of the orbitals or slight distortion can give a site a gradient or an asymmetry that the structure's symmetry forbids. Where it makes a site's atoms differ, the largest is given. An NQR line leaves out the hyperfine field of that order, which would split it."], "caution": "Some of these results are doubtful; see the notes after them.", "values": {"sites": {"Sr": {"Vzz_1e21_V_per_m2": 1.62, "asymmetry": 0.53, "isotope": "87Sr", "quadrupole_coupling_size_MHz": 12.0, "highest_NQR_line_MHz": 1.94}, "La": {"Vzz_1e21_V_per_m2": -10.8, "asymmetry": 0.43, "isotope": "139La", "quadrupole_coupling_size_MHz": 53.7, "highest_NQR_line_MHz": 11.3}, "As": {"Vzz_1e21_V_per_m2": 1.88, "asymmetry": 0.43, "Vzz_axis": "along c", "isotope": "75As", "quadrupole_coupling_size_MHz": 14.1, "highest_NQR_line_MHz": 7.28}}}, "structure": {"cell": {"a": 8.306, "c": 4.187}, "sites": [["Sr", "2a", 0, 0, 0], ["La", "4h", 0.1508, 0.6508, 0.5], ["As", "4g", 0.3466, 0.8466, 0]], "relaxed_in": "r²SCAN+rVV10", "starting_structure": "a calculated one from the Alexandria database"}, "ground_state": {"method": "r²SCAN+rVV10", "program": "our DFT code", "energy_above_hull_meV_per_atom": 82, "magnetic_order": "antiferromagnetic"}, "repeats": [{"of": "a calculation of field gradients", "report": ["Electric field gradients at As, by VASP in r²SCAN+rVV10, for the crystal at rest. Vzz is the tensor's principal value of largest size, in 10²¹ V/m², and η its asymmetry. C_Q is the size of eQVzz/h, for ⁷⁵As, which has spin 3/2 and Q = +311 mb. Every atom is held where it was in our DFT code's calculation of the field gradients.", "As: Vzz = +1.82 along c and η = 0.41, so ⁷⁵As has C_Q = 13.7 MHz and its NQR line at 7.05 MHz.", "Vzz at other sites: Sr +1.71, La −10.4.", "In our tests in r²SCAN, gradients of over 10²¹ V/m² differed between the two codes by 2.5% in the median, and by 14% or more at one site in ten.", "The number of sites follows from the structure, which the repeat holds, so it isn't checked."]}], "notes_on_the_results": {"notes": ["By Löwdin's projections in our DFT code, As's p orbital along the axis of Vzz holds 1.28 electrons, and the two across it 1.31 each on average. These counts move charge from anions to cations, so they compare only between sites with like neighbours, and to about 0.03 electron. In our tests an imbalance of under 0.2 electron followed the gradient poorly.", "At Sr and La, a coarser mesh of k-points may change the gradient by up to a quarter, or by 0.04 × 10²¹ V/m² where it is small.", "The remaining notes are on the crystal's structure and ground state.", "Only some starts reach its moments, and DFT often gives such a metal moments that the real one lacks, so this one's may not be real.", "In its magnetic order, a distortion strains the crystal by up to 0.5%, which is averaged out in the structure that is given."]}, "run_times": {"this_property": ["Our DFT code, r²SCAN+rVV10 single point with electric field gradients (10 atoms, 1,372 k-points, spin-polarised): 8.1 min on 16 vCPUs (Intel Xeon).", "Our DFT code, r²SCAN+rVV10 single point with electric field gradients on a coarser k-mesh as a check (10 atoms, 648 k-points, spin-polarised): 7.2 min on 16 vCPUs (Intel Xeon).", "Our DFT code, r²SCAN+rVV10 single point, 2 runs (10 atoms, 300 k-points, spin-polarised): 2.3 to 3.7 min each on 16 vCPUs.", "Together these used 5.7 vCPU-hours."]}}